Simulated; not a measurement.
{"formula": "Na3Sc2InS6", "space_group": "C2/m", "property": "band gap", "method": {"name": "HSE06, without phonons or spin–orbit coupling, but for the values that name the coupling", "program": "dft", "known_error": "In our tests on 150 semiconductors to which it gave 1 to 4 eV, HSE06 missed the measured gap by 0.3 eV on average, and was up to about 1 eV too narrow in ionic ones."}, "notes": ["HSE06's band edges were sought on its k-mesh, at points where the ground state's bands lie at or near their edges, and where its own levels pointed to a narrower gap. So a place that symmetry doesn't fix is usually taken from those bands, and is only rough.", "Coordinates of k are in the reciprocal axes of the conventional cell."], "values": {"band_gap_eV": 2.76, "gap_type": "indirect", "valence_top_at": "Γ", "conduction_bottom_at": "near k = (0.33, 1, −0.33)", "least_direct_gap_eV": 3.07, "least_direct_gap_at": "near k = (0.25, 1, −0.22)", "band_gap_with_spin_orbit_eV": 2.72}, "structure": {"cell": {"a": 6.553, "b": 11.349, "c": 6.95, "beta": 108.32}, "sites": [["Na", "2a", 0, 0, 0], ["Na", "4g", 0, 0.3349, 0], ["Sc", "4h", 0, 0.1669, 0.5], ["In", "2d", 0, 0.5, 0.5], ["S", "4i", 0.2354, 0, 0.7189], ["S", "8j", 0.2418, 0.3313, 0.719]], "relaxed_in": "r²SCAN", "starting_structure": "a calculated one from the Alexandria database"}, "ground_state": {"method": "r²SCAN", "program": "dft", "energy_above_hull_meV_per_atom": 17, "band_gap_eV": 2.11, "magnetic_order": "none"}, "notes_on_the_results": {"notes": ["The gap with spin–orbit coupling is HSE06's, less the 0.04 eV that the coupling takes from the gap in r²SCAN on this structure."]}, "run_times": {"this_property": ["HSE06 single point with band energies (12 atoms, 36 k-points, bands at 5 k-points): 21 s on 16 vCPUs (Intel Xeon).", "r²SCAN+SOC single point with band energies (12 atoms, 36 k-points, with a search for the band edges over many further k-points): 16 s on 16 vCPUs (Intel Xeon).", "Together these used 9.9 vCPU-minutes.", "Of these, the runs added for a study of the band edges with spin–orbit coupling (methods run: r²SCAN+SOC) used 4.3 vCPU-minutes.", "A calculation may also rest on runs that weren't added for it."]}}